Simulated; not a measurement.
{"formula": "Pd(NO3)2", "space_group": "P2_1/c", "property": "point defect", "of": {"defect": "F on O's site", "site": ["O", "4e", 0.031, 0.1935, 0.2099]}, "method": {"name": "DD-RSH-CAM supercell at one k-point, with the atoms held where r²SCAN+rVV10 left them after a search in PBEsol, and corrected for its size", "program": "VASP 6.6.1, with our DFT code for the band gap and the permittivities, and pydefect 0.10.1 for the correction", "known_error": "Seventeen donors' levels were 0.19 eV from measured ones on average, but the six deeper than 0.1 eV were 0.4 off and the worst 1.7."}, "notes": ["Charges from +1 to −1 were calculated, in a supercell of 72 atoms whose images lie 10.1 Å apart. There, at one mean-value k-point, away from Γ, VASP relaxed 13 defect structures with PBEsol, and then, with r²SCAN+rVV10, the best at each charge that the defect held. A relaxation stops, often at its first step in the second functional, once it is predicted to gain under 4 meV more in the first or 8 meV in the second, and that gain is counted. One that runs out of steps may have up to 50 meV left. The size correction (after Kumagai and Oba) uses a static permittivity of 3.7 to 6.5 by axis. Of three sites it is on the one that is lowest at a charge of +1, by 0.12 and 0.16 eV in PBEsol. Its other charges were started only there, and on another site its levels may differ.", "VASP then ran DD-RSH-CAM on three of the defect's structures and on the perfect cell, with the atoms held. Those are the states that were stable in r²SCAN or might become so, and the hybrid hasn't tested any other charge. The valence-band top is the perfect cell's highest level, moved by r²SCAN's step from its k-point to the true top, and the gap of 6.0 eV is DD-RSH-CAM's by our DFT code. DD-RSH-CAM's share of exact exchange falls from 100% at short range to 26% at long range, which is the inverse of the crystal's electronic permittivity, and is half way between at 0.4 Å. Where a band edge is made of d levels whose shell isn't full, DD-RSH-CAM's gap can be far too wide: by 1 to 3 eV in the monoxides from MnO to NiO (Liu et al., 2020, J. Phys.: Condens. Matter 32, 015502). In our tests it is 0.7 eV too wide in TiO₂, whose shell is empty, and in LiCoO₂, whose cobalt has no moment, it is 6.5 eV where HSE06 gives 4.2.", "Only the nearest neighbours are listed, so longer bonds may be left out.", "The remaining notes are on the crystal's structure and ground state.", "In our tests on compounds of Rh, Ir, Pd, Pt or Au with oxygen or a halogen, the gap in r²SCAN+rVV10 was typically 30 to 50% narrower than HSE06's, which may itself be too wide."], "caution": "Some of these results are doubtful; see the notes after them.", "values": {"host_band_gap_eV": 6.0, "stable_charges": [0, -1], "further_charges_may_be_stable": true, "transition_levels": [{"charges": "0/-1", "above_valence_band_eV": 3.31, "below_conduction_band_eV": 2.69}]}, "structure": {"cell": {"a": 4.61, "b": 5.93, "c": 8.138, "beta": 108.53}, "sites": [["Pd", "2a", 0, 0, 0], ["N", "4e", 0.2939, 0.1848, 0.328], ["O", "4e", 0.031, 0.1935, 0.2099], ["O", "4e", 0.3315, 0.1919, 0.9614], ["O", "4e", 0.5015, 0.0684, 0.3171]], "relaxed_in": "r²SCAN+rVV10", "starting_structure": "a calculated one from the Materials Project"}, "ground_state": {"method": "r²SCAN+rVV10", "program": "our DFT code", "energy_above_hull_meV_per_atom": 0, "magnetic_order": "none"}, "notes_on_the_results": {"notes": ["A charge of +1 isn't counted, since its last carriers may belong to the host, and stay near the defect only in so small a cell. But it may be a real state of the defect.", "As the Fermi level rises through the gap, the defect's charge seems to go from +1 to 0, then −1. (+1/0) isn't settled, and came out 0.01 eV above the valence-band top and 5.99 eV below the conduction-band bottom. (0/−1) lies 3.31 eV above the valence-band top and 2.69 eV below the conduction-band bottom.", "Counting from the valence-band top, the study from r²SCAN+rVV10's energies, in HSE06's gap of 3.5 eV, has (0/−1) at 2.01 eV. That puts (0/−1) 1.53 eV below HSE06's conduction-band bottom.", "At a charge of +1, it has 1 Pd at 1.94 Å and 1 N at 2.00 Å, where O had 1 N at 1.29 Å and 1 Pd at 2.02 Å. At a charge of 0, with one unpaired electron and 88% of the atoms' spin on one N and two O, it has 1 Pd at 1.93 Å and 1 N at 2.13 Å, where O had 1 N at 1.29 Å and 1 Pd at 2.02 Å, and lies 0.4 Å off the site. At a charge of −1, it has 1 Pd at 1.92 Å, where O had 1 N at 1.29 Å and 1 Pd at 2.02 Å (of which 1 N is now 2.42 Å away), and lies 0.6 Å off the site.", "At a charge of +1, DD-RSH-CAM leaves a force of 5.0 eV/Å, net of any in the perfect cell, on an atom, so that state might gain up to some tenths of an eV by relaxing."]}, "run_times": {"this_property": ["Our DFT code, r²SCAN DFPT permittivity and Born charges with their ground state (18 atoms, 72 k-points, further k-points of its own for the field's response): 14 s on 16 vCPUs (AMD EPYC).", "Our DFT code, RPA@r²SCAN dielectric matrix at one q-point with its ground state (18 atoms, 2 k-points, 880 empty bands, 150 eV screening cutoff): 17 s on 16 vCPUs (AMD EPYC).", "Our DFT code, DD-RSH-CAM single point (18 atoms, 54 k-points): 76 s on 16 vCPUs (AMD EPYC).", "Our DFT code, DD-RSH-CAM's screened stand-in single point with band energies (18 atoms, 54 k-points, bands at 1 k-point): 1.9 min on 16 vCPUs (AMD EPYC).", "Our DFT code, r²SCAN single point (18 atoms, 54 k-points): 7 s on 4 vCPUs (AMD EPYC).", "Our DFT code, r²SCAN single point (18 atoms, 200 k-points): 8 s on 16 vCPUs (AMD EPYC).", "Our DFT code, r²SCAN single point with band energies (18 atoms, 54 k-points, bands at 101 k-points): 7 s on 16 vCPUs (AMD EPYC).", "Our DFT code, r²SCAN single point with band energies, 2 runs (18 atoms): 6 s (54 k-points, bands at 11 k-points) and 11 s (96 k-points, bands at 4 k-points) on 4 vCPUs (AMD EPYC).", "Our DFT code, HSE06 single point with band energies (18 atoms, 54 k-points, bands at 1 k-point): 55 s on 16 vCPUs (AMD EPYC).", "Our DFT code, r²SCAN DFPT Γ-point phonons, permittivity and Born charges with their ground state (18 atoms, 72 k-points, further k-points of its own for the field's response): 49 s on 16 vCPUs (AMD EPYC).", "pydefect, finite-size charge corrections, 13 runs: 2 to 4 s each on 4 vCPUs (AMD EPYC), summing to 38 s.", "Its runs, timed or not, include those on the perfect crystal, and the semilocal search for the defect's structures."]}}